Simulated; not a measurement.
{"formula": "C13H4O2S5", "space_group": "P-1", "property": "effective masses", "method": {"name": "r²SCAN+rVV10 without spin–orbit coupling or phonons, as the bare bands' conductivity masses, averaged over each edge's carriers at 300 K", "program": "The DFT code and BoltzTraP2 26.3.1"}, "notes": ["A carrier's mass is the harmonic mean over directions.", "The distance to the next band is the least at one k-point, among the states within 0.1 eV of the edge.", "A density-of-states mass gives the effective density of states at 300 K, and can lie under the conductivity mass where a band isn't parabolic.", "Coordinates of k are in the reciprocal axes of the conventional cell."], "caution": "Some of these results are doubtful; see the notes after them.", "values": {"electron_mass_mₑ": 4.7, "electron_masses_by_direction_mₑ": {"at 6° from the normal to the bc plane": 2.4, "at 13° from c": 7.0, "at 23° from b": 12}, "electron_density_of_states_mass_mₑ": 3.8, "effective_density_of_conduction_states_at_300_K_per_cm3": 1.8e+20, "conduction_bottom_at": "zone-boundary point k = (0, 0.5, 0.5)", "distance_to_the_next_conduction_band_eV": 0.12, "hole_mass_mₑ": 6.7, "hole_masses_by_direction_mₑ": {"at 5° from a": 2.7, "at 10° from [011]": 20, "at 20° from the normal to the ac plane": 40}, "hole_density_of_states_mass_mₑ": 7.7, "effective_density_of_valence_states_at_300_K_per_cm3": 5.3e+20, "valence_top_at": "zone-boundary point k = (0, 0.5, 0)", "distance_to_the_next_valence_band_eV": 0.28}, "structure": {"cell": {"a": 7.631, "b": 7.574, "c": 12.131, "alpha": 79.18, "beta": 89.59, "gamma": 65.24}, "sites": [["C", "2i", 0.0423, 0.1374, 0.1267], ["C", "2i", 0.0592, 0.184, 0.0117], ["C", "2i", 0.0678, 0.5907, 0.1769], ["C", "2i", 0.0867, 0.6472, 0.0556], ["C", "2i", 0.1119, 0.2833, 0.777], ["C", "2i", 0.1187, 0.7415, 0.8256], ["C", "2i", 0.2319, 0.054, 0.9628], ["C", "2i", 0.2427, 0.1446, 0.5924], ["C", "2i", 0.2499, 0.1171, 0.8414], ["C", "2i", 0.2487, 0.5278, 0.0072], ["C", "2i", 0.2646, 0.5749, 0.8923], ["C", "2i", 0.2989, 0.8647, 0.4809], ["C", "2i", 0.3777, 0.977, 0.6569], ["H", "2i", 0.1556, 0.0069, 0.1783], ["H", "2i", 0.1299, 0.7775, 0.7358], ["H", "2i", 0.3605, 0.3975, 0.0597], ["H", "2i", 0.3905, 0.4803, 0.855], ["O", "2i", 0.1904, 0.4426, 0.2377], ["O", "2i", 0.3585, 0.9029, 0.0188], ["S", "2i", 0.1358, 0.3722, 0.6354], ["S", "2i", 0.1571, 0.1175, 0.4672], ["S", "2i", 0.2914, 0.7389, 0.3858], ["S", "2i", 0.4446, 0.7589, 0.6065], ["S", "2i", 0.4658, 0.9628, 0.7925]], "relaxed_in": "r²SCAN+rVV10", "starting_structure": "a measured one from the Crystallography Open Database"}, "ground_state": {"method": "r²SCAN+rVV10", "program": "dft", "energy_above_hull_meV_per_atom": 307, "magnetic_order": "none"}, "notes_on_the_results": {"notes": ["The gap of these bands, 0.75 eV, is well under HSE06's with spin–orbit coupling, 1.41, so their edges may be other states than the real ones, or have other shapes.", "The remaining notes are on the crystal's structure and ground state.", "Its volume ends 6% smaller than in the measured structure from which it began. The calculation leaves out thermal and zero-point expansion.", "In our tests on crystals of molecules, so narrow a gap in r²SCAN+rVV10 was typically 25 to 40% narrower than HSE06's, which may itself be too narrow."], "on_the_method": {"known_error": "We have no test on crystals of molecules or on bands as narrow as its electrons' and holes', whose masses depend strongly on the functional, and whose real carriers often hop as small polarons."}}, "run_times": {"this_property": ["r²SCAN+rVV10 single point with band energies, 6 runs (48 atoms, 40 k-points): from 14 s (bands at 1 k-point) to 64 s (bands at 70 k-points) on 16 vCPUs, summing to 4.2 min.", "BoltzTraP2, band interpolation and Boltzmann transport (48 atoms, 5 bands, 371 irreducible k-points): 4 s on 4 vCPUs (Intel Xeon).", "Together these used 67 vCPU-minutes."]}}